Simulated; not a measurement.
{"material": "amorphous Ag₁₄Ga₆Se₈₀", "family": "selector and phase-change alloys", "design": {"base": "Se", "second": "Ag", "second_percent": 14, "third": "Ga", "third_percent": 6, "fourth": null, "fourth_percent": 0}, "nominal_atomic_percent": {"Ag": 14.0, "Ga": 6.0, "Se": 80.0}, "method": "One cell of this glass, which learned potentials quenched from the melt and DFT then relaxed. One cell's values scatter about the glass's. The melts were cooled under a load, which was chosen to bring six trial glasses near their measured densities. So fast a quench leaves more disorder than a real glass has, and the composition may really crystallise or unmix. VASP then calculated the cells in r²SCAN+rVV10 at one k-point, without spin. A cell counts as relaxed if no force is over 0.15 eV/Å. A learned potential proposes how the ions follow a strain or a field, and directions in which it slides are pinned. That can leave one cell's modulus a fifth too high. The moduli are Voigt's averages, an upper bound. Neighbours are counted within 0.4 Å of the sum of their covalent radii but not across four-membered rings, and their means are over the atoms. The mean bond length averages each kind of bond's median. The formation energy is from the elements' crystals and molecules, whose runs had their own cutoff and k-meshes, with no correction. The electrons' responses are plain r²SCAN's. The spectrum is of independent electrons on a finer mesh, with the empty bands raised by HSE06's shift. Tauc's line is fitted where α is 100,000 to 400,000 per cm. The index is at 1550 nm, from that spectrum alone. The index leaves out the defects' absorption, below the Tauc gap or under 0.25 eV in r²SCAN. A nearly gapless cell's index can be a fifth from the others'.", "check_against_measurements": {"summary": "Against measurements on chalcogenide films and glasses, this method's mean error, and its root-mean-square error in a change, were: density 3% low and 4% (32 cases, and 1 with no value); Young's modulus 14% low and 20% (32 cases); index 7% high and 11% (18 cases); dielectric constant κ 4% high and 24% (8 cases, and 2 with no value); Tauc gap 22% low and 29% (27 cases). Over amorphous materials of all sorts, they were 1% high and 2% for 50 bond lengths, and 1% high and 13% for 53 coordination numbers. Between like materials the Tauc gap did no better than predicting no change. There were too few cases to judge dielectric constant κ. No formation energy or thermal conductivity was compared.", "properties": {"density": {"bar": "met", "least_change_taken_as_resolved": "10%"}, "Young's modulus": {"bar": "missed, with an error in a change of 20%, against a bar of 13% and 44% for predicting no change", "least_change_taken_as_resolved": "22%"}, "refractive index": {"bar": "missed, with an error in a change of 11%, against a bar of 3.5% and 22% for predicting no change", "least_change_taken_as_resolved": "13%"}, "mean bond length": {"bar": "missed, with an error in a change of 2.7% among films, against a bar of 2% and 22% for predicting no change", "least_change_taken_as_resolved": "4%"}, "mean coordination number": {"bar": "missed, with an error in a change of 13% (15% among films), against a bar of 10% and 69% for predicting no change", "least_change_taken_as_resolved": "17%"}}, "failed": {"Tauc gap, between like materials": "an error in a change of 29%, against a bar of 9% and 24% for predicting no change"}}, "atoms_in_the_cell": {"Ag": 14, "Ga": 6, "Se": 80}, "density_g_per_cm3": 5.193, "youngs_modulus_gpa": 22.71, "mean_coordination": 2.96, "mean_bond_length_angstrom": 2.522, "formation_energy_ev_per_atom": -0.031, "bulk_modulus_gpa": 20.584, "shear_modulus_gpa": 8.628, "failures": [], "structure_from_the_learned_potential": {"cubic_cell_side_angstrom": 13.685, "positions_angstrom": {"Ag": [[12.722, 0.652, 9.085], [0.356, 6.918, 3.05], [0.45, 2.01, 6.844], [8.864, 1.786, 1.292], [10.814, 7.748, 5.437], [6.668, 9.423, 8.474], [2.831, 6.99, 13.112], [12.393, 0.493, 0.307], [6.997, 12.911, 7.095], [4.398, 5.244, 3.569], [10.07, 8.822, 2.674], [0.604, 8.224, 9.627], [2.925, 8.398, 6.021], [4.383, 11.83, 2.359]], "Ga": [[2.447, 2.22, 9.851], [9.52, 2.162, 11.654], [10.875, 8.536, 9.662], [5.629, 8.323, 2.879], [11.414, 11.182, 7.31], [12.848, 3.208, 11.779]], "Se": [[7.287, 2.322, 10.836], [6.423, 0.689, 0.839], [0.667, 0.583, 2.374], [3.518, 9.54, 3.436], [11.588, 7.333, 0.052], [4.938, 3.666, 8.066], [11.767, 5.287, 8.457], [9.628, 10.251, 8.596], [8.607, 2.884, 7.132], [6.594, 6.93, 8.177], [11.696, 12.253, 2.024], [9.526, 6.799, 10.614], [1.034, 4.431, 1.956], [2.843, 7.165, 8.377], [7.983, 9.27, 12.258], [7.857, 2.752, 3.725], [6.726, 11.758, 9.516], [7.907, 7.568, 0.183], [0.141, 5.351, 11.17], [5.515, 7.126, 4.957], [8.272, 5.803, 2.919], [0.954, 11.094, 6.017], [6.397, 4.067, 2.277], [4.202, 10.222, 7.287], [0.003, 10.777, 8.147], [10.134, 0.192, 3.106], [6.712, 3.976, 12.535], [4.82, 2.163, 1.545], [2.404, 8.944, 11.461], [10.428, 10.743, 0.898], [12.331, 9.437, 11.411], [12.337, 7.549, 7.928], [11.73, 1.701, 3.87], [8.797, 11.784, 5.486], [0.042, 6.387, 13.298], [1.544, 2.995, 3.776], [3.669, 5.255, 11.063], [0.542, 10.226, 1.168], [12.158, 11.751, 10.892], [11.256, 2.645, 10.096], [2.582, 4.594, 5.317], [1.216, 6.518, 5.479], [7.676, 9.754, 5.468], [4.431, 12.083, 9.959], [11.262, 10.303, 5.009], [11.964, 3.299, 0.376], [8.277, 1.023, 8.43], [9.68, 3.776, 13.502], [6.806, 12.968, 2.847], [12.917, 0.206, 5.337], [4.131, 8.315, 9.98], [9.923, 0.104, 12.849], [4.418, 1.343, 8.46], [1.104, 3.683, 8.662], [7.563, 9.726, 3.073], [3.479, 3.086, 11.847], [11.548, 6.717, 2.364], [5.134, 11.525, 5.625], [10.659, 5.222, 4.881], [9.879, 12.281, 10.95], [2.559, 13.42, 1.25], [12.219, 4.314, 6.392], [3.468, 13.258, 4.987], [5.582, 7.391, 0.661], [7.803, 6.375, 5.128], [6.384, 1.051, 4.419], [0.624, 1.344, 12.375], [11.23, 13.636, 7.084], [1.626, 11.708, 13.472], [13.556, 9.471, 4.699], [2.685, 0.299, 7.059], [7.339, 11.085, 13.615], [2.108, 8.52, 1.711], [6.396, 3.455, 6.304], [1.231, 0.164, 10.393], [4.612, 12.993, 12.095], [8.772, 6.152, 8.465], [3.198, 5.084, 1.225], [4.969, 11.01, 13.362], [6.071, 5.719, 11.194]]}}, "structure_relaxed_by_dft": {"cubic_cell_side_angstrom": 13.816, "positions_angstrom": {"Ag": [[12.644, 0.662, 9.327], [0.422, 6.823, 2.987], [0.158, 2.136, 7.091], [9.142, 1.732, 1.513], [11.16, 7.709, 5.53], [6.853, 9.754, 8.058], [3.003, 6.977, 13.099], [12.572, 0.483, 0.405], [7.289, 12.622, 7.611], [4.488, 5.359, 3.419], [9.574, 8.663, 2.062], [0.324, 8.043, 10.193], [2.995, 8.505, 5.892], [4.408, 12.044, 2.501]], "Ga": [[2.452, 2.213, 9.941], [9.607, 2.208, 12.027], [10.884, 8.515, 9.742], [5.717, 8.458, 2.906], [11.541, 11.168, 7.383], [12.993, 3.184, 11.965]], "Se": [[7.237, 2.286, 11.623], [6.642, 0.775, 0.805], [0.563, 0.503, 2.509], [3.525, 9.619, 3.435], [11.722, 6.943, 13.723], [4.935, 3.68, 8.085], [11.826, 5.271, 8.466], [9.712, 10.302, 8.658], [8.572, 2.816, 7.413], [6.698, 7.195, 8.075], [11.895, 12.215, 2.006], [9.495, 6.736, 10.561], [1.073, 4.458, 1.88], [2.947, 7.284, 8.213], [7.866, 9.492, 12.27], [8.015, 2.886, 3.724], [6.689, 11.696, 9.882], [7.951, 7.71, 0.003], [0.311, 5.258, 11.288], [5.616, 7.173, 4.909], [8.524, 5.965, 2.885], [0.96, 11.382, 6.28], [6.563, 4.154, 2.207], [4.201, 10.277, 7.257], [13.762, 10.755, 8.306], [10.289, 13.774, 3.142], [6.868, 4.336, 12.768], [5.009, 2.264, 1.484], [2.395, 8.943, 11.46], [10.577, 10.806, 0.813], [12.072, 9.353, 11.725], [12.525, 7.564, 8.132], [11.625, 1.65, 4.066], [8.659, 12.121, 5.563], [0.216, 6.349, 13.412], [1.529, 3.156, 3.905], [3.815, 5.228, 11.088], [0.558, 10.113, 1.07], [12.291, 11.666, 11.156], [11.272, 2.707, 10.369], [2.659, 4.725, 5.264], [1.24, 6.651, 5.427], [8.114, 9.855, 5.479], [4.387, 12.183, 10.172], [11.526, 10.239, 5.068], [12.198, 3.24, 0.492], [7.949, 1.06, 8.698], [9.902, 3.779, 0.077], [6.827, 13.204, 2.842], [12.895, 0.255, 5.548], [4.045, 8.45, 9.856], [10.118, 0.055, 13.053], [4.336, 1.373, 8.321], [1.202, 3.77, 8.747], [7.587, 9.971, 3.123], [3.645, 3.028, 11.859], [11.814, 7.372, 2.204], [5.13, 11.901, 5.854], [10.932, 5.295, 4.776], [10.137, 12.543, 11.037], [2.424, 13.485, 1.371], [12.418, 4.382, 6.391], [3.479, 13.403, 4.952], [5.674, 7.48, 0.682], [7.963, 6.589, 5.069], [6.598, 1.177, 4.475], [0.635, 1.291, 12.512], [11.281, 13.623, 7.294], [1.589, 11.777, 13.655], [0.044, 9.791, 4.801], [2.534, 0.689, 6.854], [7.309, 11.234, 13.74], [2.274, 8.558, 1.62], [6.499, 3.597, 6.388], [1.146, 0.199, 10.445], [4.587, 13.19, 12.26], [8.811, 6.288, 8.32], [3.234, 5.111, 1.148], [4.926, 11.25, 13.62], [6.21, 5.669, 10.98]]}}, "run_times": ["melt and quench on the learned potential PET-MAD-S 1.6 (with VASP's single points, to correct its pressure), 6 runs (100 atoms): 5,166 to 6,651 s each on 4 vCPUs (AMD EPYC).", "r²SCAN+rVV10 relaxation in VASP, 6 runs (100 atoms): 684 to 2,352 s each on 16 vCPUs (AMD EPYC, Intel Xeon).", "a step, with no result, 4 runs: 122 to 169 s each on 16 vCPUs (AMD EPYC).", "r²SCAN+rVV10 elastic constants in VASP, 6 runs (100 atoms): 936 to 1,702 s each on 16 vCPUs (AMD EPYC, Intel Xeon).", "HSE06 levels in VASP, 4 runs (100 atoms): 246 to 345 s each on 16 vCPUs (AMD EPYC, Intel Xeon).", "r²SCAN optical spectrum in VASP, 4 runs (100 atoms): 808 to 971 s each on 16 vCPUs (AMD EPYC, Intel Xeon)."]}